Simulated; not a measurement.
{"formula": "Sc4CSe2S", "space_group": "P2/m", "property": "plasma frequency and Fermi velocity", "method": {"name": "r²SCAN", "program": "The DFT code and BoltzTraP2 26.3.1", "known_error": "In our tests on 28 metals, its plasma frequencies missed the measured ones by 13% in the median and were mostly too high, most of all in the magnets Fe and FeSn, at 1.7 and 2.6 times the measured."}, "notes": ["BoltzTraP2 interpolated the bands from 410 irreducible k-points. The sums over the Fermi surface are at 300 K, without spin–orbit coupling. The plasma frequency is Drude's, unscreened. All electrons are taken to have one mean free path λ, which isn't calculated. Correlations that make electrons heavier are left out."], "structure": {"cell": {"a": 6.362, "b": 3.62, "c": 6.499, "beta": 108.69}, "sites": [["Sc", "2m", 0.2316, 0, 0.7888], ["Sc", "2n", 0.2109, 0.5, 0.2045], ["C", "1a", 0, 0, 0], ["Se", "1f", 0, 0.5, 0.5], ["Se", "1g", 0.5, 0, 0.5], ["S", "1e", 0.5, 0.5, 0]], "relaxed_in": "r²SCAN", "starting_structure": "a calculated one from the Alexandria database"}, "values": {"plasma_frequency_eV": 3.03, "rms_fermi_velocity_1e5_m_per_s": 4.22, "resistivity_times_mean_free_path_1e-16_ohm_m2": 24.1, "lowest_plasma_frequency_eV": 2.46, "highest_plasma_frequency_eV": 3.39, "resistivity_times_mean_free_path_along_best_axis_1e-16_ohm_m2": 19.7, "resistivity_times_mean_free_path_along_worst_axis_1e-16_ohm_m2": 34.2}, "ground_state": {"method": "r²SCAN", "program": "dft", "energy_above_hull_meV_per_atom": 8, "magnetic_order": "none"}, "notes_on_the_results": {"notes": ["The plasma frequency is 3.39 eV at 9° from a, 3.16 along b and 2.46 at 9° from the normal to the ab plane, with a root mean square of 3.03. On their own k-mesh, these sums have 0.35 states per eV and atom at the Fermi level.", "The resistivity times λ is 19.7 × 10⁻¹⁶ Ω m² at 8° from the normal to the bc plane, 22.4 along b and 34.2 at 8° from c, with a harmonic mean of 24.1."]}, "run_times": {"this_property": ["r²SCAN single point with band energies, 3 runs (8 atoms, 324 k-points): from 10 s (bands at 144 k-points) to 13 s (bands at 410 k-points) on 16 vCPUs (AMD EPYC), summing to 35 s.", "BoltzTraP2, band interpolation and Boltzmann transport, 2 runs (8 atoms, 2 bands): 4 s (144 irreducible k-points) and 4 s (410 irreducible k-points) on 4 vCPUs (AMD EPYC).", "Together these used 9.9 vCPU-minutes."]}}